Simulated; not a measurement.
{"formula": "CaCuAs", "space_group": "P6_3/mmc", "property": "point defect", "of": {"defect": "Tb on Ca's site"}, "method": {"name": "HSE06 supercell at one k-point, with the atoms held where r²SCAN left them after a search in PBEsol, and corrected for its size, with the 4f electrons of Tb held in the core, as many as Tb³⁺ has", "program": "VASP 6.6.1, with our DFT code for the band gap and the permittivities, our DFT code for the step to the valence-band top, and pydefect 0.10.1 for the correction", "known_error": "This sort of defect wasn't checked systematically, but donors' levels deeper than 0.1 eV were 0.3 eV from measured ones on average, and anion vacancies' 0.5 eV; any level at which the 4f shell of Tb gains or loses an electron is missing, and so is any charge that needs one. Any check of this hybrid's levels against measurement, here or in the notes, used r²SCAN's step from the supercell's highest filled level to the valence-band top. None was repeated with the hybrid's own step, which is used here. That step is calculated in our DFT code, and is taken to be the same in VASP."}, "notes": ["Charges from +1 to −3 were calculated, in a supercell of 48 atoms whose images lie 10.7 Å apart. There, at one mean-value k-point, away from Γ, VASP relaxed 18 defect structures with PBEsol, and then, with r²SCAN, the best at each charge that the defect held. A relaxation stops, often at its first step in the second functional, once it is predicted to gain under 4 meV more in the first or 8 meV in the second, and that gain is counted. One that runs out of steps may have up to 50 meV left. The size correction (after Kumagai and Oba) uses a static permittivity of 20 to 22 by axis.", "Each charge's spin was chosen at a k-point that splits degenerate levels, and in PBEsol unless another came close there, so a higher one may be the true one. Only the nearest neighbours are listed, so longer bonds may be left out."], "caution": "Some of these results are doubtful; see the notes after them.", "structure": {"cell": {"a": 4.158, "c": 7.945}, "sites": [["Ca", "2a", 0, 0, 0], ["Cu", "2c", "1/3", "2/3", 0.25], ["As", "2d", "1/3", "2/3", 0.75]], "relaxed_in": "r²SCAN", "starting_structure": "a calculated one from the Materials Project"}, "values": {"host_band_gap_eV": 0.52, "stable_charges": [1, 0], "further_charges_may_be_stable": true, "transition_levels": [{"charges": "+1/0", "above_valence_band_eV": null, "below_conduction_band_eV": null}]}, "ground_state": {"method": "r²SCAN", "program": "our DFT code", "energy_above_hull_meV_per_atom": 0, "magnetic_order": "none"}, "notes_on_the_results": {"notes": ["VASP then ran HSE06 on four of the defect's structures and on the perfect cell, with the atoms held. Those are the states that were stable in r²SCAN or might become so, and the hybrid hasn't tested any other charge. The valence-band top is the perfect cell's highest level, moved by HSE06's own step from its k-point to the true top, and the gap of 0.5 eV is HSE06's by our DFT code. The step from the perfect cell's highest filled level to the valence-band top is 0.70 eV, by two HSE06 runs in our DFT code on r²SCAN's structures: the perfect supercell at its one k-point, and the crystal's own cell on a k-mesh. Having only one k-point shifts that level, usually downwards through the exact exchange, and counting the step from it cancels that error.", "A carrier is widely spread in the hybrid. In so small a cell its exchange with itself and the size correction then make its level too deep, so that isn't settled.", "A charge of −1 isn't counted, since its last carriers are probably the band's own, which only so small a cell holds near the defect.", "As the Fermi level rises through the gap, the defect's charge seems to go from +1 to 0, then −1. (+1/0) isn't settled, and came out 0.31 eV above the valence-band top and 0.21 eV below the conduction-band bottom. (0/−1) isn't settled, and came out 0.44 eV above the valence-band top and 0.07 eV below the conduction-band bottom.", "Counting from the valence-band top, the study from r²SCAN's energies, in the same gap, has (+1/0) at 0.40 eV.", "At a charge of +1, it has 6 As at 3.05 to 3.07 Å, 6 Cu at 3.09 Å and 8 Ca at 3.96 to 4.19 Å, where Ca had 6 Cu at 3.12 Å, 6 As at 3.12 Å and 8 Ca at 3.97 to 4.16 Å. At a charge of 0, with one unpaired electron and 43% of the atoms' spin on one Tb, it has 6 Cu at 3.05 to 3.11 Å, 6 As at 3.09 Å and 8 Ca at 3.98 to 4.17 Å, where Ca had 6 Cu at 3.12 Å, 6 As at 3.12 Å and 8 Ca at 3.97 to 4.16 Å. At a charge of −1, with two unpaired electrons and 40% of the atoms' spin on one Tb, it has 6 Cu at 3.08 Å, 6 As at 3.09 to 3.12 Å and 8 Ca at 3.99 to 4.14 Å, where Ca had 6 Cu at 3.12 Å, 6 As at 3.12 Å and 8 Ca at 3.97 to 4.16 Å.", "At a charge of 0 and −1 a carrier has a wide orbital, which in so small a cell gains up to 0.14 eV too much by exchange with itself, so it may be bound that much less.", "The 4f electrons of Tb are held in the core, so any band edge, level or trapping that they would bring is left out. At a charge of −1 the extra electrons spread widely from each of the search's usual starting structures that settled in PBEsol, whose conduction band lies too low. So four distorted starting structures were relaxed again at a k-point where that band lies 0.09 eV higher. None gave a settled structure with those electrons localised in the gap. A DX centre isn't ruled out.", "The remaining notes are on the crystal's structure and ground state.", "In r²SCAN, a gap as narrow as this crystal's is often half the real one, or less."]}, "run_times": {"this_property": ["Our DFT code, r²SCAN single point (6 atoms, 108 k-points): 4 s on 4 vCPUs (AMD EPYC).", "Our DFT code, HSE06 single point with band energies (6 atoms, 196 k-points, bands at 2 k-points): 40 s on 16 vCPUs (AMD EPYC).", "Our DFT code, r²SCAN single point with band energies (6 atoms, 196 k-points, bands at 4 k-points): 6 s on 4 vCPUs (AMD EPYC).", "Our DFT code, r²SCAN DFPT Γ-point phonons, permittivity and Born charges with their ground state (6 atoms, 256 k-points, further k-points of its own for the field's response): 41 s on 16 vCPUs (AMD EPYC).", "pydefect, finite-size charge corrections, 23 runs: 2 to 3 s each on 4 vCPUs, summing to 56 s.", "Our DFT code, HSE06 single point of the perfect supercell for the step to the valence-band top (48 atoms, 1 k-point): 10 s on 16 vCPUs (Intel Xeon).", "Our DFT code, HSE06 single point with band edges for the step to the valence-band top (6 atoms, 196 k-points): 7 s on 16 vCPUs (Intel Xeon).", "Its runs, timed or not, include those on the perfect crystal, and the semilocal search for the defect's structures."]}}